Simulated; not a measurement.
{"formula": "Hf3Au4Sn4", "space_group": "I-42m", "property": "orbital make-up of the electronic states", "method": {"name": "r²SCAN, with Löwdin's projections of the states", "program": "our DFT code", "known_error": "In our tests on 61 crystals, our DFT code and VASP agreed within 0.05 eV on a centre and 1 point on a share nine times in ten, but another choice of orbitals often changes a share by 10 to 60% of itself, and typically moves a centre by 0.1 eV, or by 0.3 for an early metal's d and 0.7 for a metal's p."}, "notes": ["Our DFT code projects the states on free atoms' orbitals, made orthogonal by Löwdin's method, and our own script averages over energy, so counts and shares are approximate.", "A shell's centre is the mean energy of the middle 80% of its filled states, over all its element's atoms, and its marks are the means around their 10% and 90% points. Its count includes its share of the bonds, so a formally empty shell has one too.", "Energies are from the valence-band top, and states are counted down to −12 eV, or −17 for Hf 5d, Sn 5s and Sn 5p. A shell may have gaps between its marks, so its centre is a mean and needn't be a level. Weight in a distant band can pull a mark far out, and the centre too.", "The shares of the highest filled and the lowest empty state are means over any states that are degenerate with them. Those within 0.3 eV can differ, since a flatter band nearby can outweigh that state.", "The rest of the states lies in shells that aren't named, such as most elements' outer s, or in no orbital, as between the atoms. Most metals' empty p shells aren't projected on, so their neighbours' counts and shares take in part of that weight.", "These states are calculated without spin–orbit coupling, which would split Au 5d, Hf 5d and Sn 5p.", "The remaining notes are on the crystal's structure and ground state.", "In an intermetallic compound, boride, carbide or silicide of a transition metal, the gap in r²SCAN can be too wide as well as too narrow."], "structure": {"cell": {"a": 6.422, "c": 12.789}, "sites": [["Hf", "2a", 0, 0, 0], ["Hf", "4d", 0, 0.5, 0.25], ["Au", "8i", 0.2374, 0.2374, 0.1283], ["Sn", "4c", 0, 0.5, 0], ["Sn", "4e", 0, 0, 0.2666]], "relaxed_in": "r²SCAN", "starting_structure": "a calculated one from the Open Quantum Materials Database"}, "values": {"filled_shells": {"Hf 5d": {"electrons_per_atom": 3.0, "centre_eV": -2.72, "lower_mark_eV": -6.9, "upper_mark_eV": -0.5}, "Au 5d": {"electrons_per_atom": 9.4, "centre_eV": -5.76, "lower_mark_eV": -6.6, "upper_mark_eV": -4.6}, "Sn 5s": {"electrons_per_atom": 1.5, "centre_eV": -7.66, "lower_mark_eV": -9.5, "upper_mark_eV": -3.4}, "Sn 5p": {"electrons_per_atom": 3.1, "centre_eV": -2.84, "lower_mark_eV": -6.4, "upper_mark_eV": -0.8}}, "shares_within_0.3_eV_of_the_valence_band_top_percent": {"Hf 5d": 51, "Sn 5p": 34, "Au 5d": 3, "Sn 5s": 1, "the rest": 11}, "shares_within_0.3_eV_of_the_conduction_band_bottom_percent": {"Hf 5d": 53, "Sn 5p": 29, "Au 5d": 13, "Sn 5s": 1, "the rest": 5}, "shares_of_the_highest_filled_state_percent": {"Hf 5d": 52, "Sn 5p": 35, "Au 5d": 2, "the rest": 11}, "shares_of_the_lowest_empty_state_percent": {"Hf 5d": 50, "Sn 5p": 32, "Au 5d": 14, "the rest": 3}}, "ground_state": {"method": "r²SCAN", "program": "our DFT code", "energy_above_hull_meV_per_atom": 0, "magnetic_order": "none"}, "run_times": {"this_property": ["Our DFT code, r²SCAN single point with density of states (11 atoms, 5×5×5 k-mesh, 10×10×10 k-mesh for the density of states): 52 s on 16 vCPUs (AMD EPYC)."]}}